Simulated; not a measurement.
{"material": "NiAl on ZnTe(110)", "family": "semiconductors under one contact", "design": {"semiconductor": "ZnTe", "face": "(110)", "contact": "NiAl"}, "name": "NiAl on ZnTe(110)", "semiconductor": "ZnTe", "semiconductor_face": "(110)", "contact": "NiAl", "contact_structure": "CsCl type", "contact_space_group": "Pm-3m", "spin": "none, so any magnetic order is left out", "terminating_element": null, "segregated_element": null, "method": "Periodic cells of alternating semiconductor and contact, each with two interfaces and its own orientation of the contact, which takes the strain. The learned potential PET-MAD chose each cell's endings and arrangement. Our DFT code then relaxed all but the semiconductor's middle in r²SCAN (PAW, 480 eV). A barrier joins r²SCAN's Fermi level to the bulk's HSE06 band edges through the electrostatic potential in that middle, with spin–orbit coupling in the valence edge. It and the interface energy are means of the cell's two interfaces. The interface energy is against the bulk semiconductor and the strained contact, whose strain energy is the learned potential's, at the chemical potentials given, which are in the middle of any range that is left free, and against the pure element for any added atoms. That with no reservoir has each cell at the potentials that favour it least, of those that the two crystals allow. A relaxation has settled once its forces are under 0.12 eV/Å and the next step promises under 0.03 eV, or once they are under 0.35 eV/Å and two steps have gained under 0.03 eV.", "check_against_measurements": {"summary": "The calculated electron barriers were compared with 84 published values, for cleanly laid metals and a few silicides on 16 semiconductors, and their difference between two semiconductors under one contact was 0.42 eV off (root mean square), or 0.38 eV without two partly finished cases. Diamond, SiC, GaN and ZnO were then set aside, as their barriers had been 0.6 to 1.2 eV off in separate checks of changing the contact, and on the other eleven it was 0.30 eV off, against 0.58 eV for predicting none, with barriers that were 0.16 eV too low on average, and nearly 0.4 eV on ZnS, ZnTe and CdTe. The difference between two contacts on one III–V crystal was worse than predicting none, and so was that between two nitrides or other such compounds on Si or Ge. On Ge, counting a later comparison, six of the seven contacts that were calculated under 0.35 eV measure 0.49 to 0.60. The ordered alloys, InAs, GaSb, AlSb, AlP, BP, BAs, BeTe, CdSe, the polar faces of CdS, compound contacts on any of these but Si and Ge, hole barriers, interface energies and the effect of changing the face are unchecked.", "properties": {"electron barrier": {"bar": "missed, with an error in a change of 0.42 eV, against a bar of 0.40 and 1.50 for predicting no change, once two partly finished cases are counted", "least_change_taken_as_resolved": "0.45 eV"}}, "failed": {"a barrier's change between two contacts on one III–V crystal": "an error in a change of 0.22 eV, against a bar of 0.40 and 0.17 for predicting no change", "a barrier's change between two nitrides or other such compounds on Si or Ge": "an error in a change of 0.36 eV, against a bar of 0.40 and 0.26 for predicting no change"}}, "notes": ["every interface is clean and at 0 K; the search lets the outer 3 to 4 Å of each crystal mix, which for a reactive metal can take up most or all of the contact, as that may be only 11 Å thick", "the search is short and can miss the lowest arrangement, and the barriers have no image lowering or band bending", "the k-mesh is shifted to leave out the zone's centre, so states at a band's very edge aren't sampled; a negative barrier means that the Fermi level lies in the band, and its size is rough", "VASP supplied the band edges' small steps from the k-mesh to the true extrema, and the spin–orbit shift"], "caution": "Some of these results are doubtful; see the notes after them.", "electron_barrier_eV": 1.12, "hole_barrier_eV": 0.84, "hse06_band_gap_eV": 1.96, "interface_energy_J_per_m2": 1.38, "interface_energy_with_no_reservoir_J_per_m2": 1.76, "values_are": "means over the cells", "cells_without_a_result": 0, "barrier_standard_error_eV": 0.19, "barrier_standard_error_is": "from these cells' scatter", "chemical_potentials_against_the_elements_eV": {"Zn": -0.57, "Te": -0.57, "Ni": -0.68, "Al": -0.68}, "cells": [{"contact_face": "(110)", "contact_strains_percent": [0.7, 0.7], "area_angstrom2": 105.8, "formula": "Al63Ni63Te58Zn54", "electron_barrier_eV": 1.04, "hole_barrier_eV": 0.92, "interface_energy_J_per_m2": 1.33, "k_mesh": [4, 2, 1], "largest_force_eV_per_angstrom": 0.048, "relaxation_settled": true, "thickest_mixed_layer_angstrom": 0.0, "contact_atoms": 126, "contact_atoms_over_3.6_angstrom_from_the_semiconductors": 92, "structure_from_the_learned_potential": {"lattice_angstrom": [[8.647, 0.0, 0.0], [0.0, 12.229, 0.0], [-3.339, 5.08, 44.778]], "species": ["Al", "Al", "Al", "Al", "Al", "Al", "Al", "Al", "Al", "Ni", "Ni", "Ni", "Ni", "Ni", "Ni", "Ni", "Ni", "Ni", "Ni", "Ni", "Ni", "Ni", "Ni", "Ni", "Ni", "Al", "Ni", "Al", "Al", "Al", "Al", "Al", "Ni", "Al", "Al", "Al", "Te", "Te", "Zn", "Zn", "Zn", "Te", "Te", "Te", "Te", "Te", "Zn", "Te", "Te", "Zn", "Zn", "Zn", "Te", "Te", "Zn", "Zn", "Te", "Zn", "Zn", "Te", "Te", "Zn", "Te", "Te", "Zn", "Zn", "Te", "Zn", "Te", "Te", "Te", "Te", "Zn", "Zn", "Zn", "Zn", "Te", "Te", "Te", "Te", "Zn", "Zn", "Zn", "Zn", "Te", "Te", "Te", "Te", "Zn", "Zn", "Zn", "Zn", "Te", "Te", "Te", "Te", "Zn", "Zn", "Zn", "Zn", "Te", "Te", "Te", "Te", "Zn", "Zn", "Zn", "Zn", "Te", "Te", "Te", "Te", "Zn", "Zn", "Zn", "Zn", "Zn", "Te", "Zn", "Zn", "Te", "Te", "Zn", "Te", "Te", "Zn", "Zn", "Te", "Zn", "Zn", "Te", "Te", "Zn", "Zn", "Zn", "Te", "Te", "Zn", "Te", "Te", "Te", "Te", "Te", "Zn", "Zn", "Zn", "Te", "Te", "Al", "Al", "Al", "Ni", "Al", "Al", "Al", "Al", "Al", "Ni", "Al", "Ni", "Ni", "Ni", "Ni", "Ni", "Ni", "Ni", "Ni", "Ni", "Ni", "Ni", "Ni", "Ni", "Ni", "Ni", "Ni", "Al", "Al", "Al", "Al", "Al", "Al", "Al", "Al", "Al", "Ni", "Al", "Ni", "Al", "Ni", "Al", "Ni", "Al", "Ni", "Al", "Ni", "Al", "Ni", "Al", "Ni", "Al", "Ni", "Al", "Ni", "Al", "Ni", "Al", "Ni", "Al", "Ni", "Al", "Ni", "Al", "Ni", "Al", "Ni", "Al", "Ni", "Al", "Ni", "Al", "Ni", "Al", "Ni", "Al", "Ni", "Al", "Ni", "Al", "Ni", "Al", "Ni", "Al", "Ni", "Al", "Ni", "Al", "Ni", "Al"], "cartesian_positions_angstrom": [[7.092, 7.981, -18.426], [4.187, 12.078, -18.421], [1.298, 7.981, -18.417], [7.105, 12.064, -18.4], [1.292, 12.067, -18.398], [4.2, 3.924, -18.296], [7.077, 3.907, -18.294], [4.189, 7.988, -18.355], [1.302, 3.915, -18.255], [8.521, 10.01, -18.402], [5.621, 10.02, -18.38], [5.615, 1.881, -18.328], [2.766, 10.022, -18.375], [2.766, 1.889, -18.327], [8.519, 1.882, -18.319], [8.529, 5.934, -18.324], [5.611, 5.958, -18.27], [2.757, 5.951, -18.221], [5.686, 12.053, -16.523], [2.692, 12.077, -16.495], [8.512, 7.963, -16.423], [5.818, 7.993, -16.41], [2.788, 3.888, -16.332], [2.569, 7.988, -16.399], [8.536, 12.076, -16.371], [4.193, 10.07, -16.415], [5.686, 3.895, -16.299], [1.307, 10.059, -16.4], [7.086, 10.065, -16.399], [7.069, 1.806, -16.336], [7.102, 5.937, -16.326], [1.312, 1.851, -16.312], [8.454, 3.839, -16.236], [4.191, 1.86, -16.292], [4.204, 6.022, -16.239], [1.252, 5.944, -16.23], [4.207, 8.273, -14.473], [4.222, 12.049, -14.453], [7.199, 8.111, -14.369], [1.212, 8.194, -14.348], [6.853, 3.337, -14.174], [4.239, 4.279, -14.088], [8.549, 10.873, -14.04], [0.554, 4.566, -13.825], [6.609, 1.728, -11.981], [2.155, 1.732, -11.938], [4.232, 6.079, -11.908], [6.509, 7.508, -11.868], [2.004, 7.588, -11.84], [0.108, 0.173, -11.805], [4.333, 0.405, -11.68], [8.596, 5.998, -11.606], [4.354, 10.729, -9.844], [8.633, 10.738, -9.764], [6.503, 9.191, -9.764], [2.152, 9.246, -9.748], [4.297, 4.578, -9.724], [6.47, 3.072, -9.694], [2.171, 2.981, -9.671], [0.012, 4.5, -9.535], [2.178, 7.685, -7.599], [4.33, 12.181, -7.583], [6.479, 7.67, -7.594], [6.465, 1.507, -7.574], [4.325, 6.123, -7.56], [8.639, 12.228, -7.552], [2.176, 1.479, -7.529], [0.008, 6.174, -7.503], [0.0, 10.701, -5.405], [0.0, 4.586, -5.405], [4.324, 10.701, -5.405], [4.324, 4.586, -5.405], [2.162, 3.057, -5.405], [2.162, 9.172, -5.405], [6.486, 3.057, -5.405], [6.486, 9.172, -5.405], [2.162, 1.529, -3.243], [2.162, 7.643, -3.243], [6.486, 1.529, -3.243], [6.486, 7.643, -3.243], [4.324, 6.115, -3.243], [4.324, 0.0, -3.243], [0.0, 6.115, -3.243], [0.0, 0.0, -3.243], [4.324, 4.586, -1.081], [4.324, 10.701, -1.081], [0.0, 4.586, -1.081], [0.0, 10.701, -1.081], [6.486, 9.172, -1.081], [6.486, 3.057, -1.081], [2.162, 9.172, -1.081], [2.162, 3.057, -1.081], [6.486, 7.643, 1.081], [6.486, 1.529, 1.081], [2.162, 7.643, 1.081], [2.162, 1.529, 1.081], [0.0, 0.0, 1.081], [0.0, 6.115, 1.081], [4.324, 0.0, 1.081], [4.324, 6.115, 1.081], [0.0, 10.701, 3.243], [0.0, 4.586, 3.243], [4.324, 10.701, 3.243], [4.324, 4.586, 3.243], [2.162, 3.057, 3.243], [2.162, 9.172, 3.243], [6.486, 3.057, 3.243], [6.486, 9.172, 3.243], [2.162, 1.529, 5.405], [2.162, 7.643, 5.405], [6.486, 1.529, 5.405], [6.486, 7.643, 5.405], [4.324, 6.115, 5.405], [4.324, 0.0, 5.405], [0.0, 6.115, 5.405], [0.0, 0.0, 5.405], [2.156, 3.112, 7.508], [8.635, 10.646, 7.525], [2.174, 9.167, 7.556], [6.487, 3.063, 7.563], [4.346, 10.674, 7.572], [4.331, 4.608, 7.591], [6.483, 9.12, 7.586], [8.632, 4.623, 7.595], [2.153, 1.431, 9.532], [8.641, 12.147, 9.668], [4.344, 12.236, 9.696], [6.514, 1.513, 9.722], [0.013, 6.181, 9.746], [4.308, 6.124, 9.764], [2.176, 7.674, 9.764], [6.457, 7.661, 9.842], [2.223, 2.921, 11.609], [6.48, 9.571, 11.676], [2.063, 9.343, 11.803], [0.165, 4.512, 11.827], [4.306, 4.436, 11.859], [6.586, 3.009, 11.908], [0.009, 10.896, 11.934], [4.207, 10.893, 11.983], [1.619, 1.494, 13.826], [2.256, 7.817, 14.042], [6.578, 1.214, 14.098], [3.965, 0.26, 14.191], [0.95, 5.129, 14.334], [3.606, 5.05, 14.351], [6.586, 9.008, 14.467], [6.605, 5.222, 14.456], [0.911, 2.876, 16.221], [6.607, 2.955, 16.232], [6.622, 11.024, 16.323], [2.362, 0.774, 16.247], [0.853, 11.013, 16.338], [3.711, 2.868, 16.316], [3.742, 10.969, 16.364], [0.854, 6.996, 16.393], [3.729, 7.002, 16.394], [5.127, 0.824, 16.31], [6.619, 7.009, 16.409], [2.278, 9.006, 16.391], [8.242, 4.922, 16.38], [8.024, 0.819, 16.344], [4.993, 4.925, 16.387], [2.299, 4.9, 16.402], [8.118, 9.013, 16.513], [5.127, 8.987, 16.543], [8.057, 2.884, 18.208], [5.202, 2.889, 18.257], [2.282, 2.863, 18.31], [2.292, 11.04, 18.356], [8.045, 6.951, 18.368], [8.047, 11.048, 18.364], [5.197, 11.041, 18.363], [5.193, 6.949, 18.373], [2.292, 6.942, 18.394], [0.862, 0.844, 18.268], [6.623, 4.918, 18.332], [3.734, 0.836, 18.309], [6.613, 0.854, 18.312], [0.871, 8.998, 18.42], [3.708, 8.995, 18.425], [0.868, 4.913, 18.393], [6.624, 9.009, 18.446], [3.72, 4.912, 18.402], [5.181, 0.838, 20.329], [6.627, 2.877, 20.31], [5.173, 8.994, 20.441], [6.622, 11.034, 20.4], [5.191, 4.918, 20.364], [6.618, 6.959, 20.406], [2.288, 0.852, 20.32], [3.745, 2.874, 20.322], [2.294, 8.993, 20.433], [3.736, 11.037, 20.383], [2.293, 4.918, 20.385], [3.742, 6.957, 20.404], [8.066, 0.837, 20.319], [0.84, 2.875, 20.318], [8.067, 8.991, 20.44], [0.853, 11.036, 20.38], [8.052, 4.922, 20.366], [0.849, 6.957, 20.404], [5.176, 11.036, 22.418], [6.627, 0.838, 22.356], [5.179, 6.961, 22.427], [6.619, 8.999, 22.446], [5.182, 2.869, 22.336], [6.617, 4.915, 22.374], [2.291, 11.032, 22.414], [3.73, 0.84, 22.356], [2.299, 6.954, 22.417], [3.736, 8.998, 22.446], [2.294, 2.881, 22.339], [3.744, 4.915, 22.374], [8.068, 11.028, 22.424], [0.854, 0.84, 22.356], [8.056, 6.957, 22.42], [0.854, 8.994, 22.446], [8.059, 2.876, 22.333], [0.849, 4.917, 22.376], [5.184, 9.005, 24.476], [6.634, 11.028, 24.445], [5.181, 4.913, 24.378], [6.62, 6.961, 24.44], [5.182, 0.84, 24.359], [6.624, 2.875, 24.364], [2.293, 8.991, 24.471], [3.727, 11.029, 24.441], [2.302, 4.911, 24.372], [3.736, 6.959, 24.437], [2.283, 0.845, 24.376], [3.735, 2.875, 24.363], [8.057, 8.991, 24.48], [0.848, 11.032, 24.455], [8.053, 4.912, 24.372], [0.854, 6.957, 24.421], [8.07, 0.843, 24.375], [0.852, 2.878, 24.364]]}, "structure_relaxed_in_r2scan": {"lattice_angstrom": [[8.647, 0.0, 0.0], [0.0, 12.229, 0.0], [-3.342, 5.078, 44.758]], "species": ["Al", "Al", "Al", "Al", "Al", "Al", "Al", "Al", "Al", "Ni", "Ni", "Ni", "Ni", "Ni", "Ni", "Ni", "Ni", "Ni", "Ni", "Ni", "Ni", "Ni", "Ni", "Ni", "Ni", "Al", "Ni", "Al", "Al", "Al", "Al", "Al", "Ni", "Al", "Al", "Al", "Te", "Te", "Zn", "Zn", "Zn", "Te", "Te", "Te", "Te", "Te", "Zn", "Te", "Te", "Zn", "Zn", "Zn", "Te", "Te", "Zn", "Zn", "Te", "Zn", "Zn", "Te", "Te", "Zn", "Te", "Te", "Zn", "Zn", "Te", "Zn", "Te", "Te", "Te", "Te", "Zn", "Zn", "Zn", "Zn", "Te", "Te", "Te", "Te", "Zn", "Zn", "Zn", "Zn", "Te", "Te", "Te", "Te", "Zn", "Zn", "Zn", "Zn", "Te", "Te", "Te", "Te", "Zn", "Zn", "Zn", "Zn", "Te", "Te", "Te", "Te", "Zn", "Zn", "Zn", "Zn", "Te", "Te", "Te", "Te", "Zn", "Zn", "Zn", "Zn", "Zn", "Te", "Zn", "Zn", "Te", "Te", "Zn", "Te", "Te", "Zn", "Zn", "Te", "Zn", "Zn", "Te", "Te", "Zn", "Zn", "Zn", "Te", "Te", "Zn", "Te", "Te", "Te", "Te", "Te", "Zn", "Zn", "Zn", "Te", "Te", "Al", "Al", "Al", "Ni", "Al", "Al", "Al", "Al", "Al", "Ni", "Al", "Ni", "Ni", "Ni", "Ni", "Ni", "Ni", "Ni", "Ni", "Ni", "Ni", "Ni", "Ni", "Ni", "Ni", "Ni", "Ni", "Al", "Al", "Al", "Al", "Al", "Al", "Al", "Al", "Al", "Ni", "Al", "Ni", "Al", "Ni", "Al", "Ni", "Al", "Ni", "Al", "Ni", "Al", "Ni", "Al", "Ni", "Al", "Ni", "Al", "Ni", "Al", "Ni", "Al", "Ni", "Al", "Ni", "Al", "Ni", "Al", "Ni", "Al", "Ni", "Al", "Ni", "Al", "Ni", "Al", "Ni", "Al", "Ni", "Al", "Ni", "Al", "Ni", "Al", "Ni", "Al", "Ni", "Al", "Ni", "Al", "Ni", "Al", "Ni", "Al"], "cartesian_positions_angstrom": [[7.092, 7.979, -18.417], [4.19, 12.073, -18.423], [1.296, 7.978, -18.406], [7.111, 12.066, -18.397], [1.287, 12.07, -18.391], [4.209, 3.926, -18.296], [7.086, 3.905, -18.281], [4.197, 7.981, -18.343], [1.295, 3.912, -18.25], [8.524, 10.0, -18.386], [5.631, 10.011, -18.387], [5.622, 1.882, -18.325], [2.758, 10.013, -18.38], [2.769, 1.899, -18.309], [8.516, 1.884, -18.301], [8.528, 5.939, -18.317], [5.625, 5.954, -18.255], [2.753, 5.949, -18.238], [5.674, 12.055, -16.518], [2.704, 12.081, -16.492], [8.519, 7.96, -16.428], [5.826, 8.001, -16.385], [2.806, 3.884, -16.343], [2.567, 7.99, -16.383], [8.538, 12.07, -16.362], [4.194, 10.059, -16.428], [5.678, 3.916, -16.281], [1.309, 10.067, -16.401], [7.092, 10.074, -16.413], [7.07, 1.803, -16.331], [7.112, 5.943, -16.325], [1.317, 1.854, -16.303], [8.459, 3.844, -16.207], [4.2, 1.859, -16.302], [4.198, 6.015, -16.258], [1.265, 5.92, -16.241], [4.207, 8.228, -14.469], [4.22, 12.02, -14.456], [7.21, 8.17, -14.366], [1.208, 8.159, -14.354], [6.844, 3.355, -14.182], [4.193, 4.22, -14.099], [8.552, 10.853, -14.027], [0.516, 4.583, -13.805], [6.595, 1.728, -11.982], [2.146, 1.728, -11.941], [4.216, 6.083, -11.949], [6.491, 7.522, -11.86], [1.987, 7.578, -11.821], [0.091, 0.182, -11.803], [4.331, 0.407, -11.682], [8.557, 5.996, -11.617], [4.344, 10.73, -9.836], [8.625, 10.738, -9.755], [6.495, 9.189, -9.768], [2.143, 9.246, -9.759], [4.291, 4.584, -9.733], [6.459, 3.076, -9.711], [2.166, 2.983, -9.686], [0.004, 4.499, -9.534], [2.178, 7.687, -7.59], [4.324, 12.183, -7.592], [6.475, 7.67, -7.584], [6.457, 1.511, -7.567], [4.322, 6.121, -7.577], [8.63, 12.234, -7.563], [2.17, 1.483, -7.525], [0.005, 6.178, -7.518], [0.0, 10.701, -5.405], [0.0, 4.586, -5.405], [4.324, 10.701, -5.405], [4.324, 4.586, -5.405], [2.162, 3.057, -5.405], [2.162, 9.172, -5.405], [6.486, 3.057, -5.405], [6.486, 9.172, -5.405], [2.162, 1.529, -3.243], [2.162, 7.643, -3.243], [6.486, 1.529, -3.243], [6.486, 7.643, -3.243], [4.324, 6.115, -3.243], [4.324, 0.0, -3.243], [0.0, 6.115, -3.243], [0.0, 0.0, -3.243], [4.324, 4.586, -1.081], [4.324, 10.701, -1.081], [0.0, 4.586, -1.081], [0.0, 10.701, -1.081], [6.486, 9.172, -1.081], [6.486, 3.057, -1.081], [2.162, 9.172, -1.081], [2.162, 3.057, -1.081], [6.486, 7.643, 1.081], [6.486, 1.529, 1.081], [2.162, 7.643, 1.081], [2.162, 1.529, 1.081], [0.0, 0.0, 1.081], [0.0, 6.115, 1.081], [4.324, 0.0, 1.081], [4.324, 6.115, 1.081], [0.0, 10.701, 3.243], [0.0, 4.586, 3.243], [4.324, 10.701, 3.243], [4.324, 4.586, 3.243], [2.162, 3.057, 3.243], [2.162, 9.172, 3.243], [6.486, 3.057, 3.243], [6.486, 9.172, 3.243], [2.162, 1.529, 5.405], [2.162, 7.643, 5.405], [6.486, 1.529, 5.405], [6.486, 7.643, 5.405], [4.324, 6.115, 5.405], [4.324, 0.0, 5.405], [0.0, 6.115, 5.405], [0.0, 0.0, 5.405], [2.156, 3.117, 7.521], [8.638, 10.653, 7.525], [2.178, 9.174, 7.566], [6.487, 3.062, 7.578], [4.351, 10.681, 7.569], [4.334, 4.611, 7.584], [6.485, 9.123, 7.594], [8.631, 4.628, 7.59], [2.157, 1.436, 9.537], [8.64, 12.152, 9.685], [4.35, 12.243, 9.714], [6.517, 1.525, 9.735], [0.017, 6.185, 9.759], [4.311, 6.127, 9.769], [2.182, 7.678, 9.76], [6.462, 7.669, 9.838], [2.251, 2.927, 11.627], [6.476, 9.573, 11.686], [2.07, 9.352, 11.807], [0.177, 4.514, 11.818], [4.317, 4.456, 11.856], [6.594, 3.016, 11.958], [0.012, 10.895, 11.941], [4.213, 10.896, 11.988], [1.641, 1.509, 13.812], [2.259, 7.812, 14.048], [6.615, 1.155, 14.106], [3.966, 0.288, 14.2], [0.956, 5.098, 14.347], [3.6, 5.097, 14.36], [6.592, 8.979, 14.481], [6.603, 5.175, 14.46], [0.9, 2.854, 16.235], [6.61, 2.951, 16.253], [6.612, 11.024, 16.345], [2.354, 0.775, 16.221], [0.842, 11.019, 16.34], [3.701, 2.876, 16.324], [3.743, 10.969, 16.367], [0.854, 7.006, 16.404], [3.72, 7.012, 16.414], [5.135, 0.848, 16.297], [6.618, 6.999, 16.426], [2.273, 9.013, 16.397], [8.242, 4.926, 16.371], [8.003, 0.82, 16.361], [4.988, 4.936, 16.375], [2.292, 4.896, 16.415], [8.105, 9.018, 16.524], [5.138, 8.992, 16.549], [8.057, 2.883, 18.23], [5.188, 2.888, 18.258], [2.283, 2.869, 18.308], [2.296, 11.045, 18.342], [8.052, 6.941, 18.377], [8.042, 11.061, 18.354], [5.186, 11.037, 18.37], [5.181, 6.944, 18.382], [2.288, 6.932, 18.388], [0.867, 0.843, 18.27], [6.615, 4.916, 18.324], [3.729, 0.835, 18.301], [6.6, 0.852, 18.32], [0.874, 9.004, 18.425], [3.701, 8.998, 18.431], [0.87, 4.908, 18.387], [6.623, 9.007, 18.456], [3.716, 4.912, 18.401], [5.177, 0.834, 20.328], [6.619, 2.873, 20.308], [5.167, 8.992, 20.44], [6.62, 11.032, 20.399], [5.194, 4.922, 20.353], [6.617, 6.962, 20.408], [2.288, 0.862, 20.309], [3.743, 2.875, 20.321], [2.29, 8.982, 20.442], [3.726, 11.035, 20.385], [2.288, 4.926, 20.387], [3.741, 6.96, 20.406], [8.06, 0.838, 20.304], [0.841, 2.875, 20.32], [8.068, 8.985, 20.438], [0.856, 11.034, 20.378], [8.045, 4.921, 20.341], [0.844, 6.962, 20.408], [5.172, 11.04, 22.413], [6.629, 0.836, 22.35], [5.18, 6.971, 22.42], [6.622, 9.001, 22.436], [5.186, 2.874, 22.332], [6.62, 4.917, 22.364], [2.284, 11.04, 22.417], [3.725, 0.843, 22.349], [2.295, 6.952, 22.41], [3.732, 9.002, 22.442], [2.289, 2.892, 22.326], [3.746, 4.917, 22.364], [8.071, 11.03, 22.415], [0.85, 0.843, 22.348], [8.052, 6.953, 22.427], [0.85, 8.996, 22.444], [8.054, 2.874, 22.317], [0.839, 4.915, 22.372], [5.182, 9.015, 24.464], [6.631, 11.03, 24.426], [5.179, 4.907, 24.359], [6.613, 6.962, 24.435], [5.178, 0.838, 24.349], [6.623, 2.873, 24.348], [2.292, 8.98, 24.465], [3.722, 11.029, 24.427], [2.304, 4.909, 24.354], [3.742, 6.956, 24.428], [2.277, 0.848, 24.372], [3.735, 2.874, 24.348], [8.056, 8.993, 24.482], [0.854, 11.029, 24.444], [8.047, 4.914, 24.368], [0.851, 6.952, 24.412], [8.074, 0.838, 24.384], [0.849, 2.879, 24.345]]}}, {"contact_face": "(110)", "contact_strains_percent": [0.7, 0.7], "area_angstrom2": 105.8, "formula": "Al63Ni63Te53Zn48", "electron_barrier_eV": 0.72, "hole_barrier_eV": 1.24, "interface_energy_J_per_m2": 1.37, "k_mesh": [4, 2, 1], "largest_force_eV_per_angstrom": 0.064, "relaxation_settled": true, "thickest_mixed_layer_angstrom": 0.0, "contact_atoms": 126, "contact_atoms_over_3.6_angstrom_from_the_semiconductors": 91, "structure_from_the_learned_potential": {"lattice_angstrom": [[8.647, 0.0, 0.0], [0.0, 12.229, 0.0], [2.642, 3.421, 43.082]], "species": ["Al", "Al", "Al", "Al", "Al", "Al", "Al", "Al", "Al", "Ni", "Ni", "Ni", "Ni", "Ni", "Ni", "Ni", "Ni", "Ni", "Ni", "Ni", "Ni", "Ni", "Ni", "Ni", "Al", "Ni", "Ni", "Al", "Ni", "Al", "Al", "Al", "Al", "Al", "Al", "Al", "Te", "Te", "Te", "Zn", "Te", "Te", "Te", "Te", "Te", "Te", "Zn", "Zn", "Zn", "Zn", "Zn", "Zn", "Zn", "Te", "Zn", "Te", "Te", "Te", "Te", "Te", "Te", "Te", "Zn", "Zn", "Zn", "Zn", "Te", "Te", "Te", "Te", "Zn", "Zn", "Zn", "Zn", "Te", "Te", "Te", "Te", "Zn", "Zn", "Zn", "Zn", "Te", "Te", "Te", "Te", "Zn", "Zn", "Zn", "Zn", "Te", "Te", "Te", "Te", "Zn", "Zn", "Zn", "Zn", "Te", "Te", "Te", "Te", "Zn", "Zn", "Zn", "Zn", "Te", "Te", "Te", "Te", "Zn", "Zn", "Zn", "Zn", "Zn", "Te", "Zn", "Zn", "Te", "Te", "Zn", "Te", "Zn", "Zn", "Zn", "Te", "Te", "Te", "Zn", "Te", "Te", "Te", "Te", "Te", "Zn", "Zn", "Zn", "Al", "Al", "Al", "Al", "Al", "Al", "Ni", "Ni", "Al", "Al", "Ni", "Al", "Ni", "Ni", "Ni", "Ni", "Ni", "Ni", "Ni", "Ni", "Ni", "Ni", "Ni", "Ni", "Ni", "Ni", "Ni", "Al", "Al", "Al", "Al", "Al", "Al", "Al", "Al", "Al", "Ni", "Al", "Ni", "Al", "Ni", "Al", "Ni", "Al", "Ni", "Al", "Ni", "Al", "Ni", "Al", "Ni", "Al", "Ni", "Al", "Ni", "Al", "Ni", "Al", "Ni", "Al", "Ni", "Al", "Ni", "Al", "Ni", "Al", "Ni", "Al", "Ni", "Al", "Ni", "Al", "Ni", "Al", "Ni", "Al", "Ni", "Al", "Ni", "Al", "Ni", "Al", "Ni", "Al", "Ni", "Al", "Ni", "Al", "Ni", "Al"], "cartesian_positions_angstrom": [[5.602, 0.326, -18.971], [6.538, 9.841, -18.932], [0.782, 1.693, -18.9], [8.466, 4.413, -18.89], [7.506, 7.131, -18.898], [4.611, 3.048, -18.887], [1.757, 11.195, -18.891], [2.683, 8.492, -18.867], [3.671, 5.787, -18.818], [8.014, 11.849, -18.903], [7.02, 2.402, -18.886], [3.185, 0.999, -18.857], [0.291, 9.197, -18.86], [4.134, 10.522, -18.85], [1.278, 6.425, -18.827], [5.085, 7.812, -18.816], [2.236, 3.753, -18.792], [6.046, 5.076, -18.782], [5.214, 1.623, -17.03], [6.079, 11.27, -17.031], [1.232, 0.317, -16.964], [7.037, 8.498, -16.973], [7.972, 5.8, -16.953], [0.304, 3.0, -16.947], [7.539, 1.002, -16.913], [4.146, 4.37, -16.863], [2.188, 9.806, -16.862], [0.705, 7.804, -16.878], [3.081, 7.231, -16.838], [2.653, 2.324, -16.836], [4.615, 9.195, -16.834], [3.719, 11.909, -16.831], [5.653, 6.495, -16.807], [8.444, 10.54, -16.805], [1.726, 5.09, -16.771], [6.566, 3.702, -16.773], [6.417, 9.933, -14.909], [4.498, 2.62, -14.898], [8.486, 4.431, -14.839], [2.455, 8.487, -14.82], [1.945, 11.382, -14.797], [3.965, 5.956, -14.788], [2.104, 7.826, -12.099], [6.463, 7.764, -12.022], [6.547, 1.625, -12.02], [2.173, 1.685, -11.985], [4.299, 6.448, -11.573], [8.586, 6.432, -11.522], [4.35, 0.457, -11.348], [0.046, 0.414, -11.31], [6.497, 3.051, -9.803], [2.154, 9.222, -9.756], [6.476, 9.109, -9.755], [4.32, 4.601, -9.752], [2.176, 3.045, -9.748], [0.017, 4.594, -9.719], [4.338, 10.682, -9.713], [8.621, 10.668, -9.67], [2.169, 7.652, -7.613], [6.479, 1.559, -7.594], [2.162, 1.537, -7.57], [6.485, 7.638, -7.565], [4.328, 6.11, -7.552], [4.327, 12.236, -7.537], [0.005, 6.125, -7.537], [8.639, 12.25, -7.523], [0.0, 10.701, -5.405], [0.0, 4.586, -5.405], [4.324, 10.701, -5.405], [4.324, 4.586, -5.405], [2.162, 3.057, -5.405], [2.162, 9.172, -5.405], [6.486, 3.057, -5.405], [6.486, 9.172, -5.405], [2.162, 1.529, -3.243], [2.162, 7.643, -3.243], [6.486, 1.529, -3.243], [6.486, 7.643, -3.243], [4.324, 6.115, -3.243], [4.324, 0.0, -3.243], [0.0, 6.115, -3.243], [0.0, 0.0, -3.243], [4.324, 4.586, -1.081], [4.324, 10.701, -1.081], [0.0, 4.586, -1.081], [0.0, 10.701, -1.081], [6.486, 9.172, -1.081], [6.486, 3.057, -1.081], [2.162, 9.172, -1.081], [2.162, 3.057, -1.081], [6.486, 7.643, 1.081], [6.486, 1.529, 1.081], [2.162, 7.643, 1.081], [2.162, 1.529, 1.081], [0.0, 0.0, 1.081], [0.0, 6.115, 1.081], [4.324, 0.0, 1.081], [4.324, 6.115, 1.081], [0.0, 10.701, 3.243], [0.0, 4.586, 3.243], [4.324, 10.701, 3.243], [4.324, 4.586, 3.243], [2.162, 3.057, 3.243], [2.162, 9.172, 3.243], [6.486, 3.057, 3.243], [6.486, 9.172, 3.243], [2.162, 1.529, 5.405], [2.162, 7.643, 5.405], [6.486, 1.529, 5.405], [6.486, 7.643, 5.405], [4.324, 6.115, 5.405], [4.324, 0.0, 5.405], [0.0, 6.115, 5.405], [0.0, 0.0, 5.405], [6.521, 3.07, 7.495], [8.634, 10.632, 7.537], [2.134, 3.109, 7.537], [2.171, 9.178, 7.544], [4.345, 4.563, 7.559], [8.632, 4.625, 7.581], [6.462, 9.122, 7.587], [4.328, 10.681, 7.607], [-0.001, 0.324, 9.237], [4.446, 0.243, 9.509], [4.346, 6.137, 9.629], [2.109, 7.516, 9.646], [6.557, 1.743, 9.708], [2.196, 1.615, 9.809], [8.574, 5.989, 9.841], [6.478, 7.683, 9.861], [8.319, 4.198, 11.962], [0.999, 10.519, 11.948], [3.739, 4.995, 12.061], [5.134, 11.722, 12.108], [0.858, 1.288, 12.13], [2.386, 7.92, 12.188], [6.421, 8.918, 12.224], [1.514, 4.459, 14.048], [5.397, 5.831, 14.082], [7.248, 0.395, 14.087], [6.297, 3.086, 14.116], [3.396, 11.229, 14.105], [8.201, 9.832, 14.126], [1.014, 11.998, 14.082], [2.896, 6.506, 14.087], [4.388, 8.472, 14.148], [0.487, 7.162, 14.148], [0.071, 2.381, 14.119], [2.515, 1.748, 14.161], [1.998, 9.181, 14.145], [5.861, 10.417, 14.193], [4.882, 1.085, 14.189], [3.936, 3.703, 14.22], [7.719, 5.163, 14.228], [6.778, 7.826, 14.286], [7.742, 11.246, 16.068], [3.883, 9.878, 16.092], [1.043, 5.779, 16.097], [1.979, 3.117, 16.106], [2.935, 0.333, 16.104], [5.828, 4.448, 16.119], [6.792, 1.708, 16.131], [4.853, 7.138, 16.149], [0.07, 8.533, 16.15], [1.478, 10.563, 16.113], [5.342, 11.898, 16.138], [3.437, 5.128, 16.131], [0.547, 1.053, 16.122], [2.458, 7.829, 16.127], [8.227, 3.755, 16.138], [4.391, 2.386, 16.164], [7.277, 6.473, 16.199], [6.291, 9.194, 16.21], [6.786, 7.841, 18.191], [0.542, 7.153, 18.15], [2.942, 6.476, 18.143], [5.343, 5.795, 18.168], [7.74, 5.109, 18.175], [1.502, 4.44, 18.146], [5.82, 10.56, 18.185], [8.223, 9.888, 18.153], [1.971, 9.196, 18.134], [4.373, 8.519, 18.155], [4.87, 1.029, 18.17], [7.272, 0.352, 18.144], [1.031, 11.914, 18.132], [3.423, 11.224, 18.144], [3.906, 3.755, 18.163], [6.305, 3.075, 18.152], [0.062, 2.395, 18.136], [2.467, 1.719, 18.132], [4.853, 7.161, 20.186], [7.258, 6.484, 20.183], [1.014, 5.799, 20.162], [3.419, 5.12, 20.171], [5.821, 4.437, 20.18], [8.228, 3.753, 20.163], [3.9, 9.871, 20.176], [6.3, 9.198, 20.195], [0.053, 8.521, 20.178], [2.454, 7.838, 20.163], [2.954, 0.35, 20.163], [5.348, 11.904, 20.192], [7.751, 11.227, 20.178], [1.502, 10.549, 20.159], [1.987, 3.075, 20.156], [4.389, 2.394, 20.172], [6.793, 1.708, 20.172], [0.549, 1.03, 20.148], [2.925, 6.48, 22.182], [5.334, 5.805, 22.21], [7.739, 5.126, 22.166], [1.504, 4.438, 22.178], [3.907, 3.758, 22.184], [6.31, 3.072, 22.186], [1.981, 9.197, 22.174], [4.382, 8.511, 22.214], [6.777, 7.844, 22.214], [0.529, 7.171, 22.194], [1.024, 11.896, 22.162], [3.425, 11.225, 22.21], [5.827, 10.542, 22.227], [8.226, 9.868, 22.224], [0.074, 2.384, 22.141], [2.472, 1.708, 22.166], [4.871, 1.03, 22.197], [7.266, 0.351, 22.201]]}, "structure_relaxed_in_r2scan": {"lattice_angstrom": [[8.647, 0.0, 0.0], [0.0, 12.229, 0.0], [2.655, 3.422, 43.077]], "species": ["Al", "Al", "Al", "Al", "Al", "Al", "Al", "Al", "Al", "Ni", "Ni", "Ni", "Ni", "Ni", "Ni", "Ni", "Ni", "Ni", "Ni", "Ni", "Ni", "Ni", "Ni", "Ni", "Al", "Ni", "Ni", "Al", "Ni", "Al", "Al", "Al", "Al", "Al", "Al", "Al", "Te", "Te", "Te", "Zn", "Te", "Te", "Te", "Te", "Te", "Te", "Zn", "Zn", "Zn", "Zn", "Zn", "Zn", "Zn", "Te", "Zn", "Te", "Te", "Te", "Te", "Te", "Te", "Te", "Zn", "Zn", "Zn", "Zn", "Te", "Te", "Te", "Te", "Zn", "Zn", "Zn", "Zn", "Te", "Te", "Te", "Te", "Zn", "Zn", "Zn", "Zn", "Te", "Te", "Te", "Te", "Zn", "Zn", "Zn", "Zn", "Te", "Te", "Te", "Te", "Zn", "Zn", "Zn", "Zn", "Te", "Te", "Te", "Te", "Zn", "Zn", "Zn", "Zn", "Te", "Te", "Te", "Te", "Zn", "Zn", "Zn", "Zn", "Zn", "Te", "Zn", "Zn", "Te", "Te", "Zn", "Te", "Zn", "Zn", "Zn", "Te", "Te", "Te", "Zn", "Te", "Te", "Te", "Te", "Te", "Zn", "Zn", "Zn", "Al", "Al", "Al", "Al", "Al", "Al", "Ni", "Ni", "Al", "Al", "Ni", "Al", "Ni", "Ni", "Ni", "Ni", "Ni", "Ni", "Ni", "Ni", "Ni", "Ni", "Ni", "Ni", "Ni", "Ni", "Ni", "Al", "Al", "Al", "Al", "Al", "Al", "Al", "Al", "Al", "Ni", "Al", "Ni", "Al", "Ni", "Al", "Ni", "Al", "Ni", "Al", "Ni", "Al", "Ni", "Al", "Ni", "Al", "Ni", "Al", "Ni", "Al", "Ni", "Al", "Ni", "Al", "Ni", "Al", "Ni", "Al", "Ni", "Al", "Ni", "Al", "Ni", "Al", "Ni", "Al", "Ni", "Al", "Ni", "Al", "Ni", "Al", "Ni", "Al", "Ni", "Al", "Ni", "Al", "Ni", "Al", "Ni", "Al", "Ni", "Al"], "cartesian_positions_angstrom": [[5.602, 0.328, -18.97], [6.532, 9.84, -18.938], [0.778, 1.696, -18.892], [8.466, 4.42, -18.89], [7.503, 7.139, -18.889], [4.607, 3.054, -18.892], [1.752, 11.204, -18.903], [2.677, 8.501, -18.856], [3.673, 5.78, -18.8], [8.014, 11.852, -18.891], [7.016, 2.407, -18.878], [3.185, 1.004, -18.851], [0.284, 9.21, -18.849], [4.128, 10.526, -18.851], [1.29, 6.434, -18.812], [5.069, 7.817, -18.803], [2.226, 3.761, -18.794], [6.056, 5.073, -18.803], [5.211, 1.639, -17.032], [6.083, 11.266, -17.034], [1.242, 0.3, -16.955], [7.035, 8.519, -16.958], [7.977, 5.788, -16.941], [0.309, 3.021, -16.935], [7.545, 1.012, -16.909], [4.167, 4.33, -16.828], [2.188, 9.849, -16.868], [0.698, 7.81, -16.873], [3.082, 7.264, -16.814], [2.645, 2.32, -16.841], [4.622, 9.204, -16.837], [3.721, 11.914, -16.834], [5.654, 6.494, -16.825], [8.439, 10.545, -16.8], [1.739, 5.107, -16.77], [6.579, 3.702, -16.786], [6.406, 9.954, -14.896], [4.501, 2.6, -14.893], [8.488, 4.431, -14.819], [2.471, 8.544, -14.846], [1.925, 11.387, -14.767], [3.967, 5.947, -14.793], [2.119, 7.81, -12.102], [6.48, 7.731, -12.015], [6.556, 1.617, -12.017], [2.173, 1.69, -11.976], [4.298, 6.425, -11.617], [8.613, 6.408, -11.543], [4.351, 0.448, -11.364], [0.055, 0.401, -11.314], [6.498, 3.047, -9.824], [2.158, 9.206, -9.797], [6.48, 9.087, -9.783], [4.325, 4.596, -9.75], [2.18, 3.042, -9.755], [0.024, 4.585, -9.707], [4.344, 10.677, -9.71], [8.625, 10.659, -9.663], [2.173, 7.657, -7.61], [6.48, 1.559, -7.588], [2.165, 1.536, -7.562], [6.486, 7.642, -7.557], [4.328, 6.111, -7.57], [4.33, 12.235, -7.551], [0.007, 6.13, -7.552], [8.638, 12.251, -7.536], [0.0, 10.701, -5.405], [0.0, 4.586, -5.405], [4.324, 10.701, -5.405], [4.324, 4.586, -5.405], [2.162, 3.057, -5.405], [2.162, 9.172, -5.405], [6.486, 3.057, -5.405], [6.486, 9.172, -5.405], [2.162, 1.529, -3.243], [2.162, 7.643, -3.243], [6.486, 1.529, -3.243], [6.486, 7.643, -3.243], [4.324, 6.115, -3.243], [4.324, 0.0, -3.243], [0.0, 6.115, -3.243], [0.0, 0.0, -3.243], [4.324, 4.586, -1.081], [4.324, 10.701, -1.081], [0.0, 4.586, -1.081], [0.0, 10.701, -1.081], [6.486, 9.172, -1.081], [6.486, 3.057, -1.081], [2.162, 9.172, -1.081], [2.162, 3.057, -1.081], [6.486, 7.643, 1.081], [6.486, 1.529, 1.081], [2.162, 7.643, 1.081], [2.162, 1.529, 1.081], [0.0, 0.0, 1.081], [0.0, 6.115, 1.081], [4.324, 0.0, 1.081], [4.324, 6.115, 1.081], [0.0, 10.701, 3.243], [0.0, 4.586, 3.243], [4.324, 10.701, 3.243], [4.324, 4.586, 3.243], [2.162, 3.057, 3.243], [2.162, 9.172, 3.243], [6.486, 3.057, 3.243], [6.486, 9.172, 3.243], [2.162, 1.529, 5.405], [2.162, 7.643, 5.405], [6.486, 1.529, 5.405], [6.486, 7.643, 5.405], [4.324, 6.115, 5.405], [4.324, 0.0, 5.405], [0.0, 6.115, 5.405], [0.0, 0.0, 5.405], [6.537, 3.072, 7.513], [8.629, 10.647, 7.53], [2.137, 3.119, 7.57], [2.162, 9.18, 7.573], [4.358, 4.573, 7.562], [8.639, 4.637, 7.578], [6.463, 9.117, 7.62], [4.325, 10.681, 7.592], [-0.012, 0.265, 9.332], [4.423, 0.236, 9.52], [4.368, 6.154, 9.672], [2.121, 7.516, 9.645], [6.542, 1.724, 9.7], [2.188, 1.609, 9.798], [8.586, 5.981, 9.902], [6.501, 7.702, 9.883], [8.315, 4.158, 11.936], [0.935, 10.524, 11.899], [3.73, 4.98, 12.055], [5.15, 11.737, 12.099], [0.851, 1.285, 12.148], [2.401, 7.929, 12.187], [6.439, 8.962, 12.237], [1.507, 4.456, 14.061], [5.398, 5.836, 14.083], [7.246, 0.393, 14.101], [6.299, 3.07, 14.136], [3.388, 11.222, 14.105], [8.195, 9.841, 14.134], [1.003, 11.984, 14.061], [2.897, 6.489, 14.062], [4.372, 8.479, 14.136], [0.472, 7.16, 14.134], [0.08, 2.382, 14.128], [2.53, 1.742, 14.165], [1.977, 9.188, 14.13], [5.836, 10.436, 14.201], [4.895, 1.061, 14.198], [3.939, 3.71, 14.221], [7.721, 5.143, 14.198], [6.761, 7.84, 14.284], [7.744, 11.257, 16.067], [3.872, 9.87, 16.088], [1.05, 5.781, 16.089], [1.972, 3.12, 16.096], [2.931, 0.331, 16.099], [5.83, 4.451, 16.113], [6.799, 1.704, 16.133], [4.857, 7.149, 16.122], [0.062, 8.532, 16.131], [1.478, 10.564, 16.106], [5.338, 11.898, 16.155], [3.441, 5.131, 16.127], [0.553, 1.051, 16.118], [2.455, 7.823, 16.114], [8.224, 3.761, 16.139], [4.392, 2.383, 16.169], [7.279, 6.466, 16.181], [6.285, 9.204, 16.209], [6.793, 7.846, 18.192], [0.542, 7.154, 18.14], [2.939, 6.477, 18.131], [5.339, 5.802, 18.158], [7.732, 5.113, 18.174], [1.498, 4.443, 18.138], [5.835, 10.561, 18.197], [8.229, 9.889, 18.146], [1.976, 9.199, 18.117], [4.376, 8.516, 18.148], [4.868, 1.03, 18.188], [7.274, 0.353, 18.143], [1.041, 11.912, 18.126], [3.43, 11.223, 18.142], [3.899, 3.758, 18.167], [6.301, 3.078, 18.147], [0.057, 2.392, 18.131], [2.469, 1.72, 18.129], [4.858, 7.168, 20.182], [7.256, 6.488, 20.183], [1.007, 5.801, 20.155], [3.417, 5.128, 20.164], [5.822, 4.443, 20.18], [8.227, 3.754, 20.152], [3.901, 9.866, 20.175], [6.302, 9.199, 20.2], [0.051, 8.519, 20.165], [2.455, 7.836, 20.157], [2.959, 0.349, 20.16], [5.352, 11.901, 20.196], [7.752, 11.225, 20.17], [1.506, 10.546, 20.149], [1.985, 3.082, 20.146], [4.388, 2.398, 20.177], [6.791, 1.712, 20.165], [0.552, 1.03, 20.143], [2.927, 6.481, 22.185], [5.336, 5.808, 22.206], [7.738, 5.12, 22.158], [1.507, 4.442, 22.174], [3.906, 3.768, 22.182], [6.31, 3.072, 22.181], [1.97, 9.201, 22.169], [4.381, 8.516, 22.213], [6.775, 7.851, 22.224], [0.531, 7.169, 22.186], [1.028, 11.893, 22.146], [3.426, 11.224, 22.212], [5.828, 10.545, 22.242], [8.225, 9.875, 22.219], [0.078, 2.393, 22.129], [2.474, 1.711, 22.161], [4.875, 1.025, 22.203], [7.275, 0.349, 22.196]]}}, {"contact_face": "(210)", "contact_strains_percent": [0.7, -4.5], "area_angstrom2": 52.9, "formula": "Al30Ni30Te24Zn25", "electron_barrier_eV": 1.1, "hole_barrier_eV": 0.86, "interface_energy_J_per_m2": 1.39, "k_mesh": [4, 4, 1], "largest_force_eV_per_angstrom": 0.069, "relaxation_settled": true, "thickest_mixed_layer_angstrom": 0.7, "contact_atoms": 60, "contact_atoms_over_3.6_angstrom_from_the_semiconductors": 39, "structure_from_the_learned_potential": {"lattice_angstrom": [[0.0, 6.115, 0.0], [-8.647, 0.0, 0.0], [2.862, 2.147, 39.522]], "species": ["Al", "Al", "Al", "Ni", "Ni", "Ni", "Al", "Al", "Al", "Ni", "Ni", "Ni", "Al", "Al", "Al", "Ni", "Ni", "Zn", "Zn", "Zn", "Ni", "Te", "Te", "Te", "Te", "Zn", "Zn", "Zn", "Zn", "Te", "Te", "Te", "Te", "Zn", "Zn", "Te", "Te", "Zn", "Zn", "Te", "Te", "Zn", "Zn", "Te", "Te", "Zn", "Zn", "Te", "Te", "Zn", "Zn", "Te", "Te", "Zn", "Zn", "Te", "Te", "Zn", "Zn", "Zn", "Zn", "Te", "Te", "Te", "Te", "Zn", "Zn", "Al", "Al", "Al", "Ni", "Ni", "Ni", "Al", "Al", "Al", "Ni", "Ni", "Ni", "Al", "Al", "Al", "Ni", "Ni", "Ni", "Al", "Al", "Al", "Ni", "Ni", "Ni", "Al", "Al", "Al", "Ni", "Ni", "Ni", "Al", "Al", "Al", "Ni", "Ni", "Ni", "Al", "Al", "Al", "Ni", "Ni", "Ni"], "cartesian_positions_angstrom": [[0.001, 5.254, -16.728], [-2.887, 5.234, -16.716], [-5.762, 5.234, -16.719], [-4.325, 0.994, -16.089], [-7.153, 0.977, -16.053], [-1.494, 0.976, -16.052], [0.0, 2.835, -15.515], [-5.73, 2.849, -15.408], [-2.919, 2.85, -15.406], [-7.225, 4.699, -14.791], [-1.421, 4.699, -14.79], [-4.325, 4.763, -14.757], [0.001, 0.423, -14.127], [-5.754, 0.439, -14.09], [-2.896, 0.44, -14.089], [-1.367, 2.31, -13.655], [-7.28, 2.31, -13.655], [-5.732, 3.997, -12.864], [-2.915, 3.998, -12.864], [0.001, 4.163, -12.763], [-4.324, 5.866, -12.168], [-2.356, 1.4, -11.568], [-6.292, 1.401, -11.568], [-0.0, 4.542, -9.95], [-4.323, 4.701, -9.785], [-6.443, 3.164, -9.52], [-2.2, 3.164, -9.517], [-0.001, 6.051, -7.65], [-4.325, 0.018, -7.55], [-6.502, 1.495, -7.517], [-2.147, 1.494, -7.516], [-4.324, 4.586, -5.405], [0.0, 4.586, -5.405], [-2.162, 3.057, -5.405], [-6.486, 3.057, -5.405], [-2.162, 1.529, -3.243], [-6.486, 1.529, -3.243], [0.0, 0.0, -3.243], [-4.324, 0.0, -3.243], [0.0, 4.586, -1.081], [-4.324, 4.586, -1.081], [-6.486, 3.057, -1.081], [-2.162, 3.057, -1.081], [-6.486, 1.529, 1.081], [-2.162, 1.529, 1.081], [-4.324, 0.0, 1.081], [0.0, 0.0, 1.081], [-4.324, 4.586, 3.243], [0.0, 4.586, 3.243], [-2.162, 3.057, 3.243], [-6.486, 3.057, 3.243], [-2.162, 1.529, 5.405], [-6.486, 1.529, 5.405], [0.0, 0.0, 5.405], [-4.324, 0.0, 5.405], [-8.646, 4.568, 7.53], [-4.321, 4.556, 7.536], [-2.154, 3.04, 7.586], [-6.488, 3.041, 7.585], [-4.32, 0.021, 9.62], [-8.643, 6.107, 9.654], [-2.165, 1.52, 9.79], [-6.475, 1.521, 9.789], [-8.637, 4.355, 11.631], [-4.332, 4.568, 11.754], [-2.102, 2.536, 12.3], [-6.52, 2.519, 12.308], [-0.02, 6.031, 13.675], [-5.733, 5.972, 13.719], [-2.951, 5.98, 13.722], [-1.524, 1.603, 14.42], [-7.16, 1.599, 14.42], [-4.349, 1.633, 14.504], [-0.02, 3.457, 14.9], [-2.897, 3.489, 14.981], [-5.791, 3.489, 14.989], [-1.462, 5.315, 15.59], [-7.228, 5.314, 15.592], [-4.345, 5.32, 15.693], [-0.02, 1.068, 16.298], [-2.904, 1.072, 16.351], [-5.785, 1.07, 16.354], [-1.448, 2.928, 16.925], [-7.24, 2.927, 16.927], [-4.344, 2.94, 16.96], [-2.887, 4.771, 17.607], [-5.803, 4.77, 17.611], [-0.02, 4.774, 17.578], [-4.344, 0.501, 18.253], [-7.241, 0.505, 18.25], [-1.446, 0.507, 18.257], [-2.897, 2.368, 18.896], [-5.792, 2.37, 18.899], [-0.018, 2.373, 18.892], [-4.343, 4.216, 19.551], [-7.233, 4.223, 19.557], [-1.454, 4.218, 19.536], [-2.894, 6.076, 20.197], [-5.788, 6.078, 20.196], [-0.026, 6.08, 20.202], [-4.346, 1.821, 20.842], [-7.225, 1.827, 20.849], [-1.46, 1.821, 20.854], [-2.9, 3.675, 21.49], [-5.785, 3.672, 21.509], [-0.023, 3.677, 21.494], [-4.333, 5.535, 22.123], [-7.236, 5.537, 22.126], [-1.462, 5.529, 22.164]]}, "structure_relaxed_in_r2scan": {"lattice_angstrom": [[0.0, 6.115, 0.0], [-8.647, 0.0, 0.0], [2.872, 2.068, 39.491]], "species": ["Al", "Al", "Al", "Ni", "Ni", "Ni", "Al", "Al", "Al", "Ni", "Ni", "Ni", "Al", "Al", "Al", "Ni", "Ni", "Zn", "Zn", "Zn", "Ni", "Te", "Te", "Te", "Te", "Zn", "Zn", "Zn", "Zn", "Te", "Te", "Te", "Te", "Zn", "Zn", "Te", "Te", "Zn", "Zn", "Te", "Te", "Zn", "Zn", "Te", "Te", "Zn", "Zn", "Te", "Te", "Zn", "Zn", "Te", "Te", "Zn", "Zn", "Te", "Te", "Zn", "Zn", "Zn", "Zn", "Te", "Te", "Te", "Te", "Zn", "Zn", "Al", "Al", "Al", "Ni", "Ni", "Ni", "Al", "Al", "Al", "Ni", "Ni", "Ni", "Al", "Al", "Al", "Ni", "Ni", "Ni", "Al", "Al", "Al", "Ni", "Ni", "Ni", "Al", "Al", "Al", "Ni", "Ni", "Ni", "Al", "Al", "Al", "Ni", "Ni", "Ni", "Al", "Al", "Al", "Ni", "Ni", "Ni"], "cartesian_positions_angstrom": [[0.004, 5.271, -16.728], [-2.894, 5.255, -16.724], [-5.767, 5.256, -16.728], [-4.331, 0.979, -16.057], [-7.161, 0.973, -16.021], [-1.487, 0.969, -16.03], [0.003, 2.823, -15.513], [-5.736, 2.836, -15.42], [-2.924, 2.834, -15.42], [-7.216, 4.677, -14.792], [-1.433, 4.673, -14.807], [-4.329, 4.742, -14.768], [-0.003, 0.392, -14.141], [-5.763, 0.402, -14.086], [-2.889, 0.402, -14.095], [-1.387, 2.296, -13.662], [-7.267, 2.292, -13.65], [-5.719, 3.991, -12.864], [-2.929, 3.988, -12.871], [-0.002, 4.14, -12.804], [-4.315, 5.855, -12.131], [-2.356, 1.4, -11.574], [-6.252, 1.426, -11.572], [0.002, 4.566, -9.956], [-4.319, 4.694, -9.777], [-6.45, 3.178, -9.52], [-2.193, 3.171, -9.531], [0.0, 6.053, -7.661], [-4.321, 0.027, -7.567], [-6.503, 1.5, -7.516], [-2.142, 1.502, -7.518], [-4.324, 4.586, -5.405], [0.0, 4.586, -5.405], [-2.162, 3.057, -5.405], [-6.486, 3.057, -5.405], [-2.162, 1.529, -3.243], [-6.486, 1.529, -3.243], [0.0, 0.0, -3.243], [-4.324, 0.0, -3.243], [0.0, 4.586, -1.081], [-4.324, 4.586, -1.081], [-6.486, 3.057, -1.081], [-2.162, 3.057, -1.081], [-6.486, 1.529, 1.081], [-2.162, 1.529, 1.081], [-4.324, 0.0, 1.081], [0.0, 0.0, 1.081], [-4.324, 4.586, 3.243], [0.0, 4.586, 3.243], [-2.162, 3.057, 3.243], [-6.486, 3.057, 3.243], [-2.162, 1.529, 5.405], [-6.486, 1.529, 5.405], [0.0, 0.0, 5.405], [-4.324, 0.0, 5.405], [-8.649, 4.579, 7.528], [-4.324, 4.567, 7.54], [-2.157, 3.053, 7.593], [-6.492, 3.055, 7.591], [-4.327, 0.031, 9.638], [-8.65, 6.125, 9.66], [-2.175, 1.534, 9.784], [-6.479, 1.534, 9.781], [-8.657, 4.384, 11.641], [-4.338, 4.635, 11.815], [-2.055, 2.503, 12.316], [-6.611, 2.495, 12.312], [-0.013, 6.052, 13.705], [-5.731, 6.023, 13.766], [-2.944, 6.021, 13.768], [-1.503, 1.646, 14.439], [-7.172, 1.646, 14.435], [-4.337, 1.678, 14.529], [-0.016, 3.497, 14.941], [-2.888, 3.523, 15.007], [-5.788, 3.52, 15.008], [-1.451, 5.345, 15.601], [-7.225, 5.342, 15.607], [-4.34, 5.354, 15.701], [-0.014, 1.079, 16.307], [-2.895, 1.086, 16.358], [-5.782, 1.087, 16.355], [-1.444, 2.934, 16.915], [-7.231, 2.935, 16.915], [-4.34, 2.951, 16.952], [-2.879, 4.772, 17.607], [-5.8, 4.771, 17.609], [-0.014, 4.772, 17.58], [-4.34, 0.486, 18.234], [-7.234, 0.494, 18.242], [-1.441, 0.497, 18.25], [-2.894, 2.352, 18.893], [-5.787, 2.353, 18.897], [-0.011, 2.355, 18.89], [-4.339, 4.191, 19.526], [-7.232, 4.203, 19.54], [-1.446, 4.199, 19.518], [-2.891, 6.046, 20.185], [-5.782, 6.048, 20.191], [-0.02, 6.052, 20.19], [-4.34, 1.791, 20.826], [-7.222, 1.797, 20.848], [-1.454, 1.787, 20.835], [-2.897, 3.632, 21.468], [-5.773, 3.632, 21.481], [-0.021, 3.634, 21.476], [-4.324, 5.484, 22.134], [-7.234, 5.482, 22.142], [-1.458, 5.477, 22.175]]}}, {"contact_face": "(100)", "contact_strains_percent": [6.8, 0.7], "area_angstrom2": 52.9, "formula": "Al36Ni30Te29Zn24", "electron_barrier_eV": 1.62, "hole_barrier_eV": 0.34, "interface_energy_J_per_m2": 1.41, "rough_electron_barriers_at_the_semiconductors_upper_and_lower_faces_from_the_field_in_its_middle_eV": [1.74, 1.5], "k_mesh": [4, 4, 1], "largest_force_eV_per_angstrom": 0.06, "relaxation_settled": true, "thickest_mixed_layer_angstrom": 0.0, "contact_atoms": 66, "contact_atoms_over_3.6_angstrom_from_the_semiconductors": 53, "structure_from_the_learned_potential": {"lattice_angstrom": [[0.0, 6.115, 0.0], [-8.647, 0.0, 0.0], [-2.163, 2.919, 47.243]], "species": ["Al", "Al", "Al", "Al", "Al", "Al", "Ni", "Ni", "Ni", "Ni", "Ni", "Ni", "Al", "Al", "Al", "Al", "Al", "Al", "Te", "Te", "Te", "Te", "Te", "Zn", "Zn", "Zn", "Zn", "Te", "Te", "Te", "Te", "Zn", "Zn", "Te", "Te", "Zn", "Zn", "Te", "Te", "Zn", "Zn", "Te", "Te", "Zn", "Zn", "Te", "Te", "Zn", "Zn", "Te", "Te", "Zn", "Zn", "Te", "Te", "Zn", "Zn", "Zn", "Zn", "Te", "Te", "Te", "Te", "Zn", "Zn", "Zn", "Zn", "Te", "Te", "Te", "Te", "Al", "Al", "Al", "Al", "Al", "Al", "Ni", "Ni", "Ni", "Ni", "Ni", "Ni", "Al", "Al", "Al", "Al", "Al", "Al", "Ni", "Ni", "Ni", "Ni", "Ni", "Ni", "Al", "Al", "Al", "Al", "Al", "Al", "Ni", "Ni", "Ni", "Ni", "Ni", "Ni", "Al", "Al", "Al", "Al", "Al", "Al", "Ni", "Ni", "Ni", "Ni", "Ni", "Ni"], "cartesian_positions_angstrom": [[-7.179, 0.22, -20.188], [-1.437, 0.22, -20.188], [-7.18, 3.237, -20.186], [-1.437, 3.236, -20.186], [-4.309, 3.254, -20.111], [-4.308, 0.204, -20.111], [-8.632, 4.785, -18.888], [-8.631, 1.727, -18.88], [-2.817, 4.784, -18.782], [-5.801, 4.784, -18.779], [-5.733, 1.732, -18.566], [-2.884, 1.732, -18.568], [-7.232, 0.187, -17.442], [-1.387, 0.187, -17.441], [-7.236, 3.27, -17.434], [-1.383, 3.269, -17.432], [-4.307, 0.125, -17.311], [-4.308, 3.345, -17.308], [-8.635, 0.194, -15.136], [-8.634, 3.239, -15.128], [-4.296, 4.801, -15.086], [-2.178, 1.679, -12.054], [-6.473, 1.68, -12.051], [-4.327, 0.412, -11.398], [-8.651, 0.462, -11.383], [-2.163, 3.044, -9.798], [-6.483, 3.045, -9.796], [-0.002, 4.586, -9.718], [-4.324, 4.58, -9.695], [-2.159, 1.547, -7.583], [-6.488, 1.547, -7.582], [-8.646, 6.123, -7.55], [-4.322, 0.018, -7.542], [-4.324, 4.586, -5.405], [0.0, 4.586, -5.405], [-2.162, 3.057, -5.405], [-6.486, 3.057, -5.405], [-2.162, 1.529, -3.243], [-6.486, 1.529, -3.243], [0.0, 0.0, -3.243], [-4.324, 0.0, -3.243], [0.0, 4.586, -1.081], [-4.324, 4.586, -1.081], [-6.486, 3.057, -1.081], [-2.162, 3.057, -1.081], [-6.486, 1.529, 1.081], [-2.162, 1.529, 1.081], [-4.324, 0.0, 1.081], [0.0, 0.0, 1.081], [-4.324, 4.586, 3.243], [0.0, 4.586, 3.243], [-2.162, 3.057, 3.243], [-6.486, 3.057, 3.243], [-2.162, 1.529, 5.405], [-6.486, 1.529, 5.405], [0.0, 0.0, 5.405], [-4.324, 0.0, 5.405], [-6.486, 3.075, 7.547], [-2.162, 3.073, 7.553], [-0.002, 4.601, 7.584], [-4.324, 4.601, 7.583], [-6.488, 1.52, 9.677], [-2.162, 1.511, 9.685], [-4.326, 6.086, 9.805], [-8.646, 6.085, 9.808], [-2.161, 3.331, 11.55], [-6.496, 3.328, 11.569], [-4.319, 4.708, 12.057], [-0.011, 4.718, 12.068], [-6.4, 1.617, 13.788], [-2.142, 1.7, 14.052], [-6.47, 3.047, 15.987], [-6.477, 0.152, 16.005], [-3.546, 3.043, 16.097], [-3.551, 0.156, 16.1], [-0.744, 0.157, 16.1], [-0.748, 3.043, 16.099], [-7.908, 4.648, 17.176], [-5.034, 4.651, 17.18], [-2.146, 4.671, 17.325], [-7.956, 1.597, 17.476], [-4.987, 1.594, 17.48], [-2.15, 1.578, 17.651], [-6.472, 3.148, 18.779], [-6.473, 0.04, 18.785], [-3.594, 3.169, 18.841], [-0.702, 3.168, 18.84], [-0.693, 0.018, 18.846], [-3.603, 6.131, 18.847], [-7.913, 1.593, 20.192], [-5.031, 1.593, 20.194], [-2.149, 1.591, 20.264], [-7.892, 4.645, 20.19], [-5.053, 4.646, 20.19], [-2.148, 4.649, 20.218], [-0.699, 3.125, 21.585], [-6.472, 3.113, 21.571], [-3.597, 3.125, 21.585], [-0.698, 0.059, 21.585], [-6.472, 0.07, 21.569], [-3.598, 0.058, 21.586], [-7.908, 1.59, 22.952], [-5.036, 1.59, 22.953], [-2.148, 1.59, 22.956], [-7.899, 4.647, 22.957], [-5.046, 4.647, 22.956], [-2.148, 4.648, 22.961], [-0.697, 3.123, 24.322], [-6.472, 3.114, 24.339], [-3.599, 3.123, 24.322], [-0.697, 0.058, 24.322], [-6.472, 0.068, 24.338], [-3.6, 0.058, 24.322], [-7.913, 1.588, 25.709], [-5.032, 1.588, 25.709], [-2.149, 1.588, 25.66], [-7.886, 4.646, 25.724], [-5.058, 4.646, 25.724], [-2.149, 4.647, 25.668]]}, "structure_relaxed_in_r2scan": {"lattice_angstrom": [[0.0, 6.115, 0.0], [-8.647, 0.0, 0.0], [-2.164, 2.921, 47.17]], "species": ["Al", "Al", "Al", "Al", "Al", "Al", "Ni", "Ni", "Ni", "Ni", "Ni", "Ni", "Al", "Al", "Al", "Al", "Al", "Al", "Te", "Te", "Te", "Te", "Te", "Zn", "Zn", "Zn", "Zn", "Te", "Te", "Te", "Te", "Zn", "Zn", "Te", "Te", "Zn", "Zn", "Te", "Te", "Zn", "Zn", "Te", "Te", "Zn", "Zn", "Te", "Te", "Zn", "Zn", "Te", "Te", "Zn", "Zn", "Te", "Te", "Zn", "Zn", "Zn", "Zn", "Te", "Te", "Te", "Te", "Zn", "Zn", "Zn", "Zn", "Te", "Te", "Te", "Te", "Al", "Al", "Al", "Al", "Al", "Al", "Ni", "Ni", "Ni", "Ni", "Ni", "Ni", "Al", "Al", "Al", "Al", "Al", "Al", "Ni", "Ni", "Ni", "Ni", "Ni", "Ni", "Al", "Al", "Al", "Al", "Al", "Al", "Ni", "Ni", "Ni", "Ni", "Ni", "Ni", "Al", "Al", "Al", "Al", "Al", "Al", "Ni", "Ni", "Ni", "Ni", "Ni", "Ni"], "cartesian_positions_angstrom": [[-7.176, 0.218, -20.177], [-1.441, 0.218, -20.177], [-7.178, 3.24, -20.176], [-1.439, 3.239, -20.176], [-4.308, 3.265, -20.092], [-4.308, 0.194, -20.09], [-8.632, 4.787, -18.888], [-8.632, 1.727, -18.876], [-2.82, 4.784, -18.786], [-5.797, 4.784, -18.786], [-5.723, 1.734, -18.606], [-2.894, 1.734, -18.606], [-7.219, 0.203, -17.496], [-1.398, 0.203, -17.496], [-7.223, 3.256, -17.489], [-1.394, 3.255, -17.489], [-4.309, 0.15, -17.32], [-4.309, 3.321, -17.317], [-8.634, 0.199, -15.111], [-8.633, 3.246, -15.102], [-4.307, 4.807, -15.104], [-2.179, 1.668, -12.049], [-6.466, 1.668, -12.046], [-4.322, 0.386, -11.405], [-8.647, 0.453, -11.37], [-2.165, 3.038, -9.801], [-6.481, 3.039, -9.8], [0.0, 4.578, -9.714], [-4.323, 4.573, -9.694], [-2.159, 1.545, -7.588], [-6.487, 1.544, -7.587], [-8.647, 6.122, -7.545], [-4.323, 0.016, -7.539], [-4.324, 4.586, -5.405], [0.0, 4.586, -5.405], [-2.162, 3.057, -5.405], [-6.486, 3.057, -5.405], [-2.162, 1.529, -3.243], [-6.486, 1.529, -3.243], [0.0, 0.0, -3.243], [-4.324, 0.0, -3.243], [0.0, 4.586, -1.081], [-4.324, 4.586, -1.081], [-6.486, 3.057, -1.081], [-2.162, 3.057, -1.081], [-6.486, 1.529, 1.081], [-2.162, 1.529, 1.081], [-4.324, 0.0, 1.081], [0.0, 0.0, 1.081], [-4.324, 4.586, 3.243], [0.0, 4.586, 3.243], [-2.162, 3.057, 3.243], [-6.486, 3.057, 3.243], [-2.162, 1.529, 5.405], [-6.486, 1.529, 5.405], [0.0, 0.0, 5.405], [-4.324, 0.0, 5.405], [-6.486, 3.076, 7.546], [-2.163, 3.072, 7.552], [-0.002, 4.6, 7.584], [-4.324, 4.6, 7.584], [-6.488, 1.52, 9.682], [-2.163, 1.506, 9.69], [-4.331, 6.09, 9.811], [-8.643, 6.089, 9.811], [-2.162, 3.374, 11.485], [-6.492, 3.324, 11.567], [-4.317, 4.703, 12.046], [-0.011, 4.708, 12.051], [-6.424, 1.614, 13.836], [-2.144, 1.657, 14.142], [-6.471, 3.067, 16.028], [-6.473, 0.131, 16.041], [-3.551, 3.059, 16.151], [-3.552, 0.138, 16.154], [-0.743, 0.139, 16.155], [-0.745, 3.06, 16.152], [-7.915, 4.652, 17.249], [-5.027, 4.653, 17.251], [-2.148, 4.665, 17.383], [-7.94, 1.593, 17.512], [-4.999, 1.592, 17.516], [-2.15, 1.586, 17.687], [-6.471, 3.137, 18.789], [-6.472, 0.052, 18.797], [-3.594, 3.16, 18.855], [-0.703, 3.158, 18.854], [-0.696, 0.031, 18.86], [-3.6, 6.144, 18.86], [-7.913, 1.598, 20.21], [-5.03, 1.597, 20.212], [-2.149, 1.59, 20.286], [-7.89, 4.646, 20.163], [-5.054, 4.647, 20.165], [-2.147, 4.656, 20.23], [-0.695, 3.132, 21.576], [-6.472, 3.121, 21.558], [-3.602, 3.132, 21.576], [-0.691, 0.056, 21.577], [-6.472, 0.066, 21.558], [-3.606, 0.055, 21.577], [-7.916, 1.594, 22.933], [-5.028, 1.594, 22.932], [-2.149, 1.592, 22.949], [-7.886, 4.65, 22.936], [-5.058, 4.65, 22.936], [-2.148, 4.652, 22.938], [-0.69, 3.13, 24.292], [-6.472, 3.12, 24.311], [-3.606, 3.13, 24.292], [-0.689, 0.055, 24.292], [-6.472, 0.066, 24.31], [-3.607, 0.055, 24.293], [-7.911, 1.592, 25.66], [-5.033, 1.592, 25.659], [-2.149, 1.592, 25.618], [-7.883, 4.65, 25.7], [-5.061, 4.65, 25.7], [-2.148, 4.65, 25.619]]}}], "notes_on_the_results": {"notes": ["in cells 2 and 4 the two interfaces together are rich in the semiconductor's anions, as the search could choose among a face's endings and add atoms; a real contact with fewer to draw on could have another barrier", "the search could add or remove atoms at the chemical potentials given, as if from a reservoir, and the interface energy includes what that gained; had the two crystals been their only source, with pure elements left over, the same cells would give 1.76 J/m², or less if those elements reacted in turn", "the calculated gap is 0.2 to 0.4 eV narrower than the measured one"]}, "run_times": ["structure search with the learned potential PET-MAD, 6 runs (106 to 238 atoms): 347 to 1,040 s each on 16 vCPUs (AMD EPYC, Intel Xeon).", "r²SCAN relaxation in our DFT code, 2 runs (227 to 238 atoms): 209 to 230 s each on 60 vCPUs (AMD EPYC, Intel Xeon).", "r²SCAN single point in our DFT code (238 atoms): 1,384 s on 60 vCPUs (Intel Xeon).", "r²SCAN single point in our DFT code (227 atoms): 206 s on 60 vCPUs (Intel Xeon).", "r²SCAN relaxation in our DFT code, 2 runs (109 to 119 atoms): 143 to 276 s each on 16 vCPUs (AMD EPYC, Intel Xeon).", "r²SCAN single point in our DFT code, 2 runs (109 to 119 atoms): 135 to 220 s each on 16 vCPUs (AMD EPYC)."]}